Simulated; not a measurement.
{"formula": "ThMn12", "space_group": "I-4m2", "property": "relaxed structure and formation energy", "method": {"name": "r²SCAN", "program": "our DFT code", "known_error": "On magnetic metals in our tests, it missed measured formation enthalpies by 0.08 eV per atom and volumes by 2% on average. Its competing phases and elements may have used one too. Put on one zero, their energies agreed within 0.13 meV per atom in nine of ten, but about one magnetic run in fifty ended in another state."}, "notes": ["A learned potential took the relaxation's first steps, and DFT finished it. No distortion of lower symmetry was looked for, except any that an order of spins or orbitals brings, so the crystal may be unstable against one.", "The values with spin–orbit coupling rest on a further run, with no atom moved and the spins started along c. All the others leave it out. In our tests on ThN and ThTe, the coupling raised the formation energy by 0.01 eV per atom in our DFT code, but by 0.06 and 0.03 in VASP.", "The hull is built from a list of measured and predicted phases of these elements, in the same method. Most of those were relaxed by a learned potential and then loosely by DFT, which in a few left the potential's cell as it was.", "In our tests the cohesive energies of 22 transition metals missed by 0.4 eV per atom on average, and a compound carries its elements' errors in proportion.", "In our tests the cohesive energies of Th to Cm missed by up to 1 eV per atom.", "The states at the Fermi level are averaged over about 0.1 eV.", "A label such as Mn1 counts that element's sites, in the structure's order.", "Thorium has no stable isotope, so this crystal is radioactive.", "A non-collinear magnetic order, of which none was calculated, may be lower.", "r²SCAN can give a metal moments that are too large, or that the real one lacks, and can choose the wrong order.", "r²SCAN's large moments on Mn made several metals' volumes over 5% too large in our tests."], "caution": "Some of these results are doubtful; see the notes after them.", "structure": {"cell": {"a": 9.111, "c": 5.092}, "sites": [["Th", "2a", 0, 0, 0], ["Mn", "8h", 0.2464, 0.7464, 0.25], ["Mn", "8i", 0.2298, 0, 0.529], ["Mn", "8i", 0.3528, 0, 0.0407]], "relaxed_in": "r²SCAN", "before_relaxation": {"source": "a calculated one from the Materials Project", "space_group": "I4/mmm", "cell": {"a": 8.387, "c": 4.716}, "sites": [["Th", "2a", 0, 0, 0], ["Mn", "8f", 0.25, 0.25, 0.25], ["Mn", "8i", 0.3675, 0, 0], ["Mn", "8j", 0.2675, 0.5, 0]]}}, "values": {"formation_energy_eV_per_atom": 0.006, "energy_above_hull_meV_per_atom": 19, "cohesive_energy_eV_per_atom": 3.43, "band_gap_eV": 0.0, "states_at_fermi_level_per_eV_per_atom": 0.68, "unenhanced_sommerfeld_coefficient_mJ_per_K2_per_mol_of_atoms": 1.61, "density_g_per_cm3": 7.0, "volume_Å3_per_atom": 16.26, "magnetic_order": "antiferromagnetic", "kind_of_order_is_decided_in_this_method": false, "net_moment_μB_per_formula_unit": 0.0, "formation_energy_with_spin_orbit_eV_per_atom": 0.002, "band_gap_with_spin_orbit_eV": 0.0, "states_at_fermi_level_with_spin_orbit_per_eV_per_atom": 0.67, "dimensions_of_bonding": 3, "is_polar": false, "nearest_neighbours_Å": {"Mn–Mn": 2.52, "Th–Mn": 3.18}, "neighbours": {"Th": "20 Mn at 3.18 to 3.46 Å", "Mn1": "10 Mn at 2.52 to 2.84 Å and 2 Th at 3.46 Å [icosahedron]", "Mn2": "10 Mn at 2.52 to 2.98 Å and 2 Th at 3.18 and 3.41 Å [distorted icosahedron]", "Mn3": "11 Mn at 2.68 to 2.85 Å and 1 Th at 3.22 Å"}, "lowest_mixture_of_other_formulas": [{"formula": "Mn", "share_of_atoms": 0.628}, {"formula": "Th6Mn23", "space_group": "Fm-3m", "share_of_atoms": 0.372, "formation_energy_eV_per_atom": -0.035, "structure_is_from": "the Materials Project"}], "energy_above_that_mixture_meV_per_atom": 19}, "measured": ["Measured on ThMn12 (I4/mmm): volume 14.54 Å³/atom (diffraction)."], "notes_on_the_results": {"notes": ["The crystal's relaxation began in space group I4/mmm with 13 atoms in the primitive cell, and didn't keep that symmetry.", "The formation energy is relative to fcc Th and antiferromagnetic δ-Mn (lower in r²SCAN than its usual form).", "No other structure of this formula was found to lie lower.", "The magnetic order is undecided, since the lowest states are too close to rank with confidence.", "Against the structure on which the magnetic orders were first compared, the lowest one's relaxation strains the crystal by up to 1.4% and shifts atoms by up to 0.21 Å."]}, "run_times": {"relaxation_and_ground_state": ["Our DFT code, r²SCAN single point (13 atoms, 81 k-points, spin-polarised): 5.1 min on 4 vCPUs (AMD EPYC).", "Our DFT code, r²SCAN single point (13 atoms, 320 k-points, spin-polarised, light settings): 3.1 min on 16 vCPUs (AMD EPYC).", "Our DFT code, r²SCAN relaxation, 9 runs (spin-polarised): from 16 s (13 atoms, 180 k-points, 4 steps) to 1.9 min (13 atoms, 180 k-points, 7 steps) on 16 vCPUs (AMD EPYC), summing to 8.8 min.", "Our DFT code, r²SCAN single point, 7 runs (13 atoms, spin-polarised, light settings): from 21 s (256 k-points) to 37 s (320 k-points) on 4 vCPUs (AMD EPYC), summing to 3.0 min.", "Our DFT code, r²SCAN single point, 59 runs (spin-polarised): from 10 s (13 atoms, 256 k-points, light settings) to 98 s (26 atoms, 128 k-points, light settings) on 16 vCPUs (AMD EPYC), summing to 29 min.", "Our DFT code, r²SCAN single point, with its SCF unconverged (13 atoms, 320 k-points, spin-polarised, light settings): 4.8 min on 4 vCPUs (AMD EPYC).", "Our DFT code, r²SCAN single point with band energies (26 atoms, 250 k-points, bands at 78 k-points, spin-polarised): 2.8 min on 16 vCPUs (AMD EPYC).", "Our DFT code, r²SCAN single point with density of states (26 atoms, 54 k-points, 432-point k-mesh for the density of states, spin-polarised): 57 s on 16 vCPUs (AMD EPYC).", "Our DFT code, r²SCAN+SOC single point with density of states (26 atoms, 54 k-points, 432-point k-mesh for the density of states): 17 min on 16 vCPUs (AMD EPYC).", "Together these used 17 vCPU-hours."]}}